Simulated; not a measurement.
{"formula": "C2H8I3NSn", "space_group": "Pna2_1", "property": "refractive index and optical absorption", "method": {"name": "r²SCAN+rVV10 by independent particles, moved to HSE06's gap, without excitons, local fields, phonons or spin–orbit coupling", "program": "dft", "known_error": "In our tests on 54 crystals with direct gaps over 1.2 eV, it missed the refractive index measured below the gap by 3% on average, while Abbe numbers were about a quarter too high, and absorption near the edge was often only half the measured."}, "notes": ["Local fields would lower the index and the absorption most for light polarised perpendicular to its chains. If p, d or f levels of I form a band edge, spin–orbit coupling mixes them, which can brighten a weak or forbidden transition, though not one that parity forbids, and can shrink the spread between polarisations.", "The onsets share the error of HSE06's gap. In our tests on 150 semiconductors to which it gave 1 to 4 eV, HSE06 missed the measured gap by 0.3 eV on average, and was up to about 1 eV too narrow in ionic ones.", "If this is a halide perovskite, its gap with the coupling is far too narrow: in our tests by 0.5 eV with germanium, and in static cubic cells by 1.1 to 2.1 with tin and 1.5 with lead.", "The remaining notes are on the crystal's structure and ground state.", "The gap in r²SCAN+rVV10 is typically 20 to 30% too narrow, by our tests.", "With spin–orbit coupling a gap in r²SCAN+rVV10 is usually too narrow, so it needn't be nearer the real one than the gap without."], "caution": "Some of these results are doubtful; see the notes after them.", "values": {"refractive_index_at_long_wavelengths": 2.14, "electronic_permittivity": 4.6, "refractive_index_at_589_nm": 2.29, "refractive_index_at_589_nm_by_polarisation": {"along a": 2.29, "along b": 2.22, "along c": 2.35}, "birefringence_at_long_wavelengths": 0.101, "birefringence_at_589_nm": 0.129, "abbe_number": 10, "onset_of_direct_absorption_at_1_per_μm_eV": 3.35, "onset_above_band_gap_eV": 0.1, "onset_of_direct_absorption_at_10_per_μm_eV": 3.52, "direct_absorption_at_589_nm_per_μm": 0, "efficiency_of_an_ideal_solar_cell_0.5_μm_thick_by_direct_absorption_percent": 2.0}, "structure": {"cell": {"a": 14.314, "b": 8.693, "c": 8.151}, "sites": [["N", "4a", 0.185, 0.0733, 0], ["H", "4a", 0.0621, 0.9463, 0.0379], ["H", "4a", 0.1081, 0.079, 0.7808], ["H", "4a", 0.1581, 0.1769, 0.0385], ["H", "4a", 0.2077, 0.955, 0.7789], ["H", "4a", 0.1376, 0.9595, 0.2122], ["H", "4a", 0.1678, 0.8371, 0.0434], ["H", "4a", 0.2226, 0.1591, 0.7675], ["H", "4a", 0.2538, 0.0735, 0.0366], ["Sn", "4a", 0.0032, 0.508, 0.1976], ["C", "4a", 0.1807, 0.0661, 0.8178], ["C", "4a", 0.1343, 0.9442, 0.08], ["I", "4a", 0.0766, 0.7565, 0.5061], ["I", "4a", 0.1083, 0.2806, 0.4077], ["I", "4a", 0.1702, 0.4941, 0.9122]], "relaxed_in": "r²SCAN+rVV10", "starting_structure": "a measured one from the Crystallography Open Database"}, "ground_state": {"method": "r²SCAN+rVV10", "program": "dft", "energy_above_hull_meV_per_atom": 51, "magnetic_order": "none"}, "notes_on_the_results": {"notes": ["Every transition is moved up by 0.35 eV, which makes the least direct gap 3.25 eV, as in HSE06. That is also its band gap.", "The transition across r²SCAN+rVV10's least direct gap, at Γ, is weak: its Kane energy 2|p|²/m is 0.05 eV, as a mean over polarisations (0.00 along a, 0.15 along b and 0.00 along c). The first transition at that point whose mean Kane energy is 1 eV or more lies 0.68 eV higher.", "Some polarisation reaches 1 per μm at 3.33 eV, and at 3.52 eV all of them do, a spread of 0.18 eV. By axis, it is first reached at 3.33 eV along a, 3.43 eV along b and 3.52 eV along c.", "Up to 10 eV, the mean ε₂, smoothed by 0.1 eV, has peaks of 7.1 at 4.2 eV, 8.1 at 5.1 eV and 4.0 at 7.6 eV.", "Spin–orbit coupling, which is left out, narrows the least direct gap by 0.09 eV, and may move the onsets by as much.", "The remaining notes are on the crystal's structure and ground state.", "The crystal's relaxation moved far from the starting structure.", "The ground state's band edges weren't searched for again with spin–orbit coupling, so its gap with that may be too wide."]}, "run_times": {"this_property": ["HSE06 single point with band energies (60 atoms, 4 k-points, bands at 8 k-points): 37 s on 32 vCPUs (AMD EPYC).", "r²SCAN+rVV10 single point with independent-particle optics (60 atoms, 18 k-points, 375 bands, k·p interpolation between the k-points): 1.8 min on 16 vCPUs (AMD EPYC).", "r²SCAN+rVV10 single point with independent-particle optics (60 atoms, 18 k-points, 1 k-point for the optics, 100 empty bands): 80 s on 16 vCPUs (AMD EPYC).", "Together these used 69 vCPU-minutes."]}}